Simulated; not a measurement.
{"formula": "SrAuIn6", "space_group": "P4/mmm", "property": "Mössbauer parameters", "of": {"nucleus": "197Au"}, "method": {"name": "r²SCAN", "program": "dft", "known_error": "Those of linear gold(I) were 11 to 38% too small, and those of square-planar gold(III) up to 1.9 mm/s off, most of all where the measured one is near zero."}, "notes": ["Spin–orbit coupling is left out, which can move the gradients at and beside Au and In. In our tests it moved some heavy elements' by next to nothing, and Bi's in Bi₂Se₃ by over half.", "The line was fitted to shifts from −1.47 to +2.45 mm/s, so one outside that range may be further off."], "structure": {"cell": {"a": 4.859, "c": 9.129}, "sites": [["Sr", "1a", 0, 0, 0], ["Au", "1b", 0, 0, 0.5], ["In", "2h", 0.5, 0.5, 0.151], ["In", "4i", 0, 0.5, 0.3314]], "relaxed_in": "r²SCAN", "starting_structure": "a calculated one from the Alexandria database"}, "values": {"sites": {"Au": {"isomer_shift_mm_per_s": null, "quadrupole_splitting_mm_per_s": 0.44, "Vzz_1e21_V_per_m2": 4.13, "asymmetry": 0, "Vzz_axis": "along c"}}}, "ground_state": {"method": "r²SCAN", "program": "dft", "energy_above_hull_meV_per_atom": 10, "magnetic_order": "none"}, "notes_on_the_results": {"notes": ["The parameters are for atoms at rest. Velocities are for the γ ray of 77.3 keV. The splitting has the sign of eQVzz, for the ground level's tabulated quadrupole moment Q of +547 mb (Stone, IAEA, INDC(NDS)-0833, 2021).", "At Au the isomer shift comes out as +3.04 mm/s.", "At Au, a coarser mesh of k-points changes the quadrupole splitting by 0.05 mm/s.", "By Löwdin's projections in the DFT code, Au's d orbitals hold 9.60 electrons, and dxy + dx²−y² − (dxz + dyz)/2 − dz² is −0.02, with z along the axis of Vzz. These counts move charge from anions to cations, so they compare only between sites with like neighbours, and to about 0.03 electron. A positive imbalance makes Vzz more positive, but uneven p orbitals, which aren't counted, often outweigh it.", "The isomer shift is against a source in Pt, from the density at the nucleus by a straight line that is fitted to the measured shifts of 12 sites. It misses those by nearly a fifth of their range, so the shift isn't given as a value."]}, "run_times": {"this_property": ["r²SCAN single point with electric field gradients (8 atoms, 1,960 k-points): 59 s on 4 vCPUs (Intel Xeon).", "r²SCAN single point with electric field gradients on a coarser k-mesh as a check (8 atoms, 968 k-points): 43 s on 4 vCPUs (Intel Xeon).", "r²SCAN single point (8 atoms, 392 k-points): 23 s on 4 vCPUs (AMD EPYC).", "Together these used 8.3 vCPU-minutes."]}}